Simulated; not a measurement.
{"formula": "CaMoO4", "space_group": "C2/m", "property": "refractive index and optical absorption", "method": {"name": "r²SCAN by independent particles, moved to HSE06's gap, without excitons, local fields, phonons or spin–orbit coupling", "program": "dft", "known_error": "In our tests on 54 crystals with direct gaps over 1.2 eV, it missed the refractive index measured below the gap by 3% on average, while Abbe numbers were about a quarter too high, and absorption near the edge was often only half the measured."}, "notes": ["The onsets share the error of HSE06's gap. In our tests on 35 oxides of early transition metals to which it gave over 4 eV, HSE06's gap was always wider than the measured one, mostly an edge of absorption, by 1.0 eV on average.", "The remaining notes are on the crystal's structure and ground state.", "In a wide-gap oxide of Ti, V, Nb, Ta, Mo or W, the gap in r²SCAN is typically 0 to 15% below the measured edge of absorption, by our tests."], "caution": "The crystal's structure or ground state is in some doubt; see the notes after the results.", "structure": {"cell": {"a": 10.997, "b": 10.059, "c": 7.465, "beta": 103.58}, "sites": [["Ca", "4g", 0, 0.1879, 0], ["Ca", "4i", 0.2117, 0, 0.3663], ["Mo", "4h", 0, 0.25, 0.5], ["Mo", "4i", 0.2684, 0, 0.9029], ["O", "4i", 0.1453, 0, 0.0316], ["O", "4i", 0.202, 0, 0.6658], ["O", "8j", 0.0445, 0.1551, 0.3218], ["O", "8j", 0.1272, 0.3491, 0.6037], ["O", "8j", 0.1418, 0.3566, 0.0397]], "relaxed_in": "r²SCAN", "starting_structure": "a guess, made by putting other elements into another crystal's structure, and relaxing or resizing it with learned potentials"}, "values": {"refractive_index_at_long_wavelengths": 1.84, "electronic_permittivity": 3.4, "refractive_index_at_589_nm": 1.88, "refractive_index_at_589_nm_by_polarisation": {"at 35° from a": 1.86, "along b": 1.88, "at 49° from c": 1.9}, "birefringence_at_long_wavelengths": 0.038, "birefringence_at_589_nm": 0.042, "abbe_number": 32, "onset_of_direct_absorption_at_1_per_μm_eV": 5.76, "onset_above_band_gap_eV": 0.24, "onset_of_direct_absorption_at_10_per_μm_eV": 5.87, "direct_absorption_at_589_nm_per_μm": 0, "efficiency_of_an_ideal_solar_cell_0.5_μm_thick_by_direct_absorption_percent": 0.0}, "measured": ["Measured on CaMoO4 (powellite, I41/a): refractive index 1.97 (at 589 nm, anisotropic crystal).", "Measured on CaMoO4 (I41/a): refractive index 1.9789 (at 587.56 nm, in the basal plane, 292.65 K).", "Measured on CaMoO4 (powellite, tetragonal, I41/a): refractive index 1.974 (at 589 nm).", "Measured on CaMoO4 (powellite, I41/a): refractive index 1.967 (at 589 nm, in the basal plane).", "Measured on CaMoO4 (I41/a): refractive index 2.0445 (at 404.66 nm, in the basal plane, 292.65 K).", "Measured on CaMoO4 (powellite, I41/a): size of the birefringence 0.011 (at 589 nm)."], "ground_state": {"method": "r²SCAN", "program": "dft", "energy_above_hull_meV_per_atom": 70, "magnetic_order": "none"}, "notes_on_the_results": {"notes": ["Every transition is moved up by 1.10 eV, which makes the least direct gap 5.52 eV, as in HSE06. That is also its band gap.", "The transition across r²SCAN's least direct gap, at Γ, is forbidden or nearly so: its Kane energy 2|p|²/m is under 0.01 eV. The first transition at that point whose mean Kane energy is 1 eV or more lies 0.67 eV higher.", "Some polarisation reaches 1 per μm at 5.71 eV, and at 5.81 eV all of them do, a spread of 0.10 eV. The first polarisation lies nearly perpendicular to the bc plane and the last at 16° from c, 80° apart.", "Up to 13 eV, the mean ε₂, smoothed, has peaks of 7.3 at 6.3 eV, 5.0 at 9.4 eV and 3.5 at 11.4 eV.", "The remaining notes are on the crystal's structure and ground state.", "The crystal lies 70 meV per atom above another structure of this formula, a measured one (COD 1570754) in space group I4_1/a."]}, "run_times": {"this_property": ["HSE06 single point with band energies (24 atoms, 18 k-points, bands at 2 k-points): 34 s on 16 vCPUs (AMD EPYC).", "r²SCAN single point with independent-particle optics, 2 runs (24 atoms, 45 k-points): 34 s (1 k-point for the optics, 85 empty bands) and 9.9 min (122 empty bands) on 4 vCPUs (AMD EPYC).", "Together these used 51 vCPU-minutes."]}}